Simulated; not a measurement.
{"series": "Core levels after a step on bare TiN(100): a precursor of Hf dissociates at its bond to NMe₂", "what_changes": "the rest of the precursor", "about": "These values are gathered from the members' own records, and the series may have further members that aren't given here. A pair of members is compared in the methods that have both. The methods disagree on it if two put it in opposite orders, each by more than any stated margin, and it's otherwise too close to tell if one is within that margin. Signs are counted likewise. A percentage is null where the mean size is within the margin. Agreement between methods doesn't show that they're right.", "quantities": [{"quantity": "Hf 4f7/2 binding energy from the Fermi level, in eV", "methods_and_checks": ["Plane-wave PAW DFT in VASP 6.6.1, as the difference of total energies with and without a core hole, corrected on a surface for the hole's periodic images. Each functional takes the same structure, which r²SCAN+rVV10 in our DFT code relaxed, mostly from a learned potential's proposal. Each element's binding energies are tied to one measured line, so the functionals' agreement on their size shows little, and it's their changes between members that test them. The runs have a frozen core, and on our test molecules r²SCAN's 2p shifts of Al, Si, P and S were on average 6 to 7% larger than all-electron PySCF's, by up to 0.6 eV, and some metals' were off by as large a share or more. A small shift whose initial- and final-state parts nearly cancel can be off by a larger one. A member with unlike atoms of an element gives the sort that its note names. Unless the quantity names an element, that atom can be of another element from one member to the next, as the one that binds comes first. Outside metals each face has its own zero, its vacuum level, so a change of binding energy between faces includes that of their potentials, and spectra wouldn't show it as it stands. Members can differ in their site and coverage, and their own records have the known errors."], "members": [{"member": "Hf(NMe₂)₄", "note": "4f7/2 of Hf in C6H18HfN3, bonded to 3 N, and to N of the surface; its own record has a doubt; its sort is unchecked against measurements", "r²SCAN": 15.53, "RPBE": 15.39, "PBEsol": 15.27}, {"member": "HfCp(NMe₂)₃", "note": "4f7/2 of Hf in C9H17HfN2, bonded to 2 N and 5 C, and to N of the surface; its own record has a doubt; its sort is unchecked against measurements", "r²SCAN": 15.61, "RPBE": 15.47, "PBEsol": 15.37}], "agreement": {"margin": 0.1, "all methods": {"on_each_member's_sign": {"agree": 2, "disagree": 0}, "on_each_pair's_order": {"agree": 0, "disagree": 0, "too_close_to_tell": 1}}, "RPBE against r²SCAN": {"on_each_member's_sign": {"agree": 2, "disagree": 0}, "on_each_pair's_order": {"agree": 0, "disagree": 0, "too_close_to_tell": 1}, "mean_difference": -0.14, "mean_absolute_difference_as_percent_of_the_mean_size": 0.9, "mean_absolute_difference_in_changes_between_members_as_percent_of_their_mean_size": null}, "PBEsol against r²SCAN": {"on_each_member's_sign": {"agree": 2, "disagree": 0}, "on_each_pair's_order": {"agree": 0, "disagree": 0, "too_close_to_tell": 1}, "mean_difference": -0.25, "mean_absolute_difference_as_percent_of_the_mean_size": 1.6, "mean_absolute_difference_in_changes_between_members_as_percent_of_their_mean_size": null}}}, {"quantity": "N 1s binding energy from the Fermi level, in eV", "methods_and_checks": ["Plane-wave PAW DFT in VASP 6.6.1, as the difference of total energies with and without a core hole, corrected on a surface for the hole's periodic images. Each functional takes the same structure, which r²SCAN+rVV10 in our DFT code relaxed, mostly from a learned potential's proposal. Each element's binding energies are tied to one measured line, so the functionals' agreement on their size shows little, and it's their changes between members that test them. The runs have a frozen core, and on our test molecules r²SCAN's 2p shifts of Al, Si, P and S were on average 6 to 7% larger than all-electron PySCF's, by up to 0.6 eV, and some metals' were off by as large a share or more. A small shift whose initial- and final-state parts nearly cancel can be off by a larger one. A member with unlike atoms of an element gives the sort that its note names. Unless the quantity names an element, that atom can be of another element from one member to the next, as the one that binds comes first. Outside metals each face has its own zero, its vacuum level, so a change of binding energy between faces includes that of their potentials, and spectra wouldn't show it as it stands. Members can differ in their site and coverage, and their own records have the known errors."], "members": [{"member": "Hf(NMe₂)₄", "note": "1s of N in C2H6N, bonded to 2 C, and to Ti of the surface; its own record has a doubt; its sort is unchecked against measurements. With a hole in every cell the work function is under 2 eV, so the species probably draws too many electrons.", "r²SCAN": 398.01, "RPBE": 397.96, "PBEsol": 398.07}, {"member": "HfCp(NMe₂)₃", "note": "1s of N in C2H6N, bonded to 2 C, and to Ti of the surface; its own record has a doubt; its sort is unchecked against measurements. With a hole in every cell the work function is under 2 eV, so the species probably draws too many electrons.", "r²SCAN": 398.0, "RPBE": 397.94, "PBEsol": 398.06}], "agreement": {"margin": 0.1, "all methods": {"on_each_member's_sign": {"agree": 2, "disagree": 0}, "on_each_pair's_order": {"agree": 0, "disagree": 0, "too_close_to_tell": 1}}, "RPBE against r²SCAN": {"on_each_member's_sign": {"agree": 2, "disagree": 0}, "on_each_pair's_order": {"agree": 0, "disagree": 0, "too_close_to_tell": 1}, "mean_difference": -0.055, "mean_absolute_difference_as_percent_of_the_mean_size": 0.0, "mean_absolute_difference_in_changes_between_members_as_percent_of_their_mean_size": null}, "PBEsol against r²SCAN": {"on_each_member's_sign": {"agree": 2, "disagree": 0}, "on_each_pair's_order": {"agree": 0, "disagree": 0, "too_close_to_tell": 1}, "mean_difference": 0.06, "mean_absolute_difference_as_percent_of_the_mean_size": 0.0, "mean_absolute_difference_in_changes_between_members_as_percent_of_their_mean_size": null}}}, {"quantity": "C 1s binding energy from the Fermi level, in eV", "methods_and_checks": ["Plane-wave PAW DFT in VASP 6.6.1, as the difference of total energies with and without a core hole, corrected on a surface for the hole's periodic images. Each functional takes the same structure, which r²SCAN+rVV10 in our DFT code relaxed, mostly from a learned potential's proposal. Each element's binding energies are tied to one measured line, so the functionals' agreement on their size shows little, and it's their changes between members that test them. The runs have a frozen core, and on our test molecules r²SCAN's 2p shifts of Al, Si, P and S were on average 6 to 7% larger than all-electron PySCF's, by up to 0.6 eV, and some metals' were off by as large a share or more. A small shift whose initial- and final-state parts nearly cancel can be off by a larger one. A member with unlike atoms of an element gives the sort that its note names. Unless the quantity names an element, that atom can be of another element from one member to the next, as the one that binds comes first. Outside metals each face has its own zero, its vacuum level, so a change of binding energy between faces includes that of their potentials, and spectra wouldn't show it as it stands. Members can differ in their site and coverage, and their own records have the known errors."], "members": [{"member": "Hf(NMe₂)₄", "note": "1s of C in C6H18HfN3, bonded to 3 H and N; its own record has a doubt; its sort is unchecked against measurements. With a hole in every cell the work function is under 2 eV, so the species probably draws too many electrons.", "r²SCAN": 286.72, "RPBE": 286.59, "PBEsol": 286.5}, {"member": "HfCp(NMe₂)₃", "note": "1s of C in C9H17HfN2, bonded to 3 H and N; its own record has a doubt; its sort is unchecked against measurements. With a hole in every cell the work function is under 2 eV, so the species probably draws too many electrons.", "r²SCAN": 286.59, "RPBE": 286.47, "PBEsol": 286.38}], "agreement": {"margin": 0.1, "all methods": {"on_each_member's_sign": {"agree": 2, "disagree": 0}, "on_each_pair's_order": {"agree": 1, "disagree": 0}}, "RPBE against r²SCAN": {"on_each_member's_sign": {"agree": 2, "disagree": 0}, "on_each_pair's_order": {"agree": 1, "disagree": 0}, "mean_difference": -0.125, "mean_absolute_difference_as_percent_of_the_mean_size": 0.0, "mean_absolute_difference_in_changes_between_members_as_percent_of_their_mean_size": 7.7}, "PBEsol against r²SCAN": {"on_each_member's_sign": {"agree": 2, "disagree": 0}, "on_each_pair's_order": {"agree": 1, "disagree": 0}, "mean_difference": -0.215, "mean_absolute_difference_as_percent_of_the_mean_size": 0.1, "mean_absolute_difference_in_changes_between_members_as_percent_of_their_mean_size": 7.7}}}, {"quantity": "shift from the substrate's own line, of a surface atom that the species has changed, in eV", "methods_and_checks": ["Plane-wave PAW DFT in VASP 6.6.1, as the difference of total energies with and without a core hole, corrected on a surface for the hole's periodic images. Each functional takes the same structure, which r²SCAN+rVV10 in our DFT code relaxed, mostly from a learned potential's proposal. Each element's binding energies are tied to one measured line, so the functionals' agreement on their size shows little, and it's their changes between members that test them. The runs have a frozen core, and on our test molecules r²SCAN's 2p shifts of Al, Si, P and S were on average 6 to 7% larger than all-electron PySCF's, by up to 0.6 eV, and some metals' were off by as large a share or more. A small shift whose initial- and final-state parts nearly cancel can be off by a larger one. A member with unlike atoms of an element gives the sort that its note names. Unless the quantity names an element, that atom can be of another element from one member to the next, as the one that binds comes first. Outside metals each face has its own zero, its vacuum level, so a change of binding energy between faces includes that of their potentials, and spectra wouldn't show it as it stands. Members can differ in their site and coverage, and their own records have the known errors."], "members": [{"member": "Hf(NMe₂)₄", "note": "2p3/2 of surface Ti bonded to 5 N, and to N of the species; the mean of 2 at -0.04 and 1 at 0.51 in r²SCAN; its own record has a doubt; its sort is unchecked against measurements", "r²SCAN": 0.14, "RPBE": 0.1, "PBEsol": 0.09}, {"member": "HfCp(NMe₂)₃", "note": "2p3/2 of surface Ti bonded to 5 N, and to N of the species; the mean of 2 at 0.00 and 1 at 0.50 in r²SCAN; its own record has a doubt; its sort is unchecked against measurements", "r²SCAN": 0.17, "RPBE": 0.12, "PBEsol": 0.11}], "agreement": {"margin": 0.1, "all methods": {"on_each_member's_sign": {"agree": 1, "disagree": 0, "too_close_to_tell": 1}, "on_each_pair's_order": {"agree": 0, "disagree": 0, "too_close_to_tell": 1}}, "RPBE against r²SCAN": {"on_each_member's_sign": {"agree": 1, "disagree": 0, "too_close_to_tell": 1}, "on_each_pair's_order": {"agree": 0, "disagree": 0, "too_close_to_tell": 1}, "mean_difference": -0.045, "mean_absolute_difference_as_percent_of_the_mean_size": 29.0, "mean_absolute_difference_in_changes_between_members_as_percent_of_their_mean_size": null}, "PBEsol against r²SCAN": {"on_each_member's_sign": {"agree": 1, "disagree": 0, "too_close_to_tell": 1}, "on_each_pair's_order": {"agree": 0, "disagree": 0, "too_close_to_tell": 1}, "mean_difference": -0.055, "mean_absolute_difference_as_percent_of_the_mean_size": 35.5, "mean_absolute_difference_in_changes_between_members_as_percent_of_their_mean_size": null}}}]}